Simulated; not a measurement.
{"formula": "C12H16Br4CuN2", "space_group": "P-1", "property": "Bader charges", "method": {"name": "r²SCAN+rVV10, with Bader's analysis of the density", "program": "our DFT code", "known_error": "In our tests on over 100 crystals, our DFT code's and VASP's mean charges of an element differed by 0.01 e in the median, and by about 0.3 e at most, in perchlorates, where our DFT code's match a calculation with all the electrons."}, "notes": ["Sites are numbered by element in the order of the structure's list, and are given only where an element's atoms differ by 0.05 e or more.", "A Bader charge is not an oxidation state: in a salt it's usually smaller, and in an alloy it also counts how the atoms share the space.", "Our own script averages the atoms' charges, and gives any maximum of the density on a bond between two like atoms of a non-metal or metalloid to those atoms.", "The remaining notes are on the crystal's structure and ground state.", "r²SCAN binds monovalent Cu in halides too weakly against divalent Cu and the metal, by 0.3 to 0.5 eV for each Cu atom in our tests against measurement. So it makes the real CuCl, CuBr and CuI unstable, and halides with less Cu too stable.", "Without a U, the gap in r²SCAN+rVV10 of a compound with moments on an open d shell can be several times too narrow.", "r²SCAN+rVV10 can choose the wrong magnetic order, or give one to a crystal that really has none."], "caution": "The crystal's structure or ground state is in some doubt; see the notes after the results.", "structure": {"cell": {"a": 8.043, "b": 9.334, "c": 12.69, "alpha": 98.11, "beta": 92.02, "gamma": 114.48}, "sites": [["N", "2i", 0.1723, 0.278, 0.3992], ["N", "2i", 0.2549, 0.7058, 0.1166], ["H", "2i", 0.0448, 0.0718, 0.2875], ["H", "2i", 0.1322, 0.3406, 0.3516], ["H", "2i", 0.1791, 0.976, 0.0047], ["H", "2i", 0.1328, 0.6627, 0.1495], ["H", "2i", 0.1386, 0.9109, 0.399], ["H", "2i", 0.154, 0.152, -0.0089], ["H", "2i", 0.1866, 0.4892, 0.018], ["H", "2i", 0.3017, 0.0412, 0.6752], ["H", "2i", 0.2704, 0.1476, 0.1093], ["H", "2i", 0.2907, 0.8973, 0.5637], ["H", "2i", 0.3024, 0.4812, 0.5131], ["H", "2i", 0.3717, 0.9524, 0.8651], ["H", "2i", 0.415, 0.3412, 0.6319], ["H", "2i", 0.3289, 0.9253, 0.2123], ["H", "2i", 0.4954, 0.0743, 0.6061], ["H", "2i", 0.4759, 0.5937, 0.9297], ["Cu", "2i", 0.1214, 0.5173, 0.7326], ["C", "2i", 0.1259, 0.1227, 0.3644], ["C", "2i", 0.1802, 0.0373, 0.4267], ["C", "2i", 0.2467, 0.1059, 0.0229], ["C", "2i", 0.2739, 0.3562, 0.4925], ["C", "2i", 0.2863, 0.1134, 0.5249], ["C", "2i", 0.2899, 0.6108, 0.0396], ["C", "2i", 0.3339, 0.2764, 0.5565], ["C", "2i", 0.3452, 0.0245, 0.5954], ["C", "2i", 0.3716, 0.8591, 0.1506], ["C", "2i", 0.422, 0.1707, 0.9737], ["C", "2i", 0.4651, 0.0764, 0.8933], ["C", "2i", 0.4512, 0.6705, 0.9933], ["Br", "2i", 0.0261, 0.7021, 0.8352], ["Br", "2i", 0.1426, 0.2945, 0.8012], ["Br", "2i", 0.1555, 0.6291, 0.3821], ["Br", "2i", 0.4271, 0.6879, 0.7155]], "relaxed_in": "r²SCAN+rVV10", "starting_structure": "a measured one from the Crystallography Open Database"}, "values": {"mean_charges_e": {"N": -1.36, "H": 0.15, "Cu": 0.78, "C": 0.16, "Br": -0.59}, "charges_of_unlike_sites_e": {"H1": 0.14, "H2": 0.5, "H3": 0.04, "H4": 0.49, "H5": 0.12, "H6": 0.07, "H7": 0.14, "H8": 0.05, "H9": 0.06, "H10": 0.06, "H11": 0.15, "H12": 0.13, "H13": 0.11, "H14": 0.13, "H15": 0.06, "H16": 0.11, "C1": 0.47, "C2": 0.01, "C3": -0.03, "C4": 0.47, "C5": 0.01, "C6": 0.47, "C7": 0.03, "C8": -0.03, "C9": 0.47, "C10": 0.01, "C11": 0.02, "C12": 0.03}, "mean_basin_volumes_Å3": {"N": 14.0, "H": 5.9, "Cu": 13.9, "C": 10.4, "Br": 39.5}}, "ground_state": {"method": "r²SCAN+rVV10", "program": "our DFT code", "energy_above_hull_meV_per_atom": 140, "magnetic_order": "antiferromagnetic", "kind_of_order_is_decided_in_this_method": false}, "notes_on_the_results": {"notes": ["The remaining notes are on the crystal's structure and ground state.", "Its volume ends 9% smaller than in the measured structure from which it began. The calculation leaves out thermal and zero-point expansion.", "The magnetic order is undecided, since the lowest states are too close to rank with confidence."]}, "run_times": {"this_property": ["Our DFT code, r²SCAN+rVV10 single point with Bader charges (70 atoms, 60 k-points, spin-polarised): 7.9 min on 16 vCPUs (Intel Xeon)."]}}